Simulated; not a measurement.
{"material": "amorphous Hf₉₅Ge₅ oxide", "nominal_atomic_percent": {"Ge": 1.67, "Hf": 31.67, "O": 66.67}, "how_its_cells_were_made": "The learned potential PET-MAD-S 1.6 cooled 6 melts of about 99 atoms (starting temperature 4200 to 4500 K) at 92 to 99 K/ps, with its pressure corrected to DFT's, to 45% of their starting temperature, and then to 300 K in a few ps. VASP, in r²SCAN+rVV10 without spin, then relaxed each glass's atoms and volume at 0 K. Springs kept the hot anions from pairing. So fast a quench leaves more disorder than a real glass has, and the composition may really crystallise or unmix.", "cell": "Number 6 of 6. One cell's values scatter about the glass's.", "atoms_in_the_cell": {"Ge": 2, "Hf": 31, "O": 66}, "structure": {"method": "A learned potential's quench, last relaxed in r²SCAN+rVV10 by our DFT code.", "cubic_cell_side_angstrom": 10.87, "positions_angstrom": {"Ge": [[5.44, 7.86, 1.07], [5.71, 4.73, 5.12]], "Hf": [[4.72, 0.62, 8.02], [6.58, 10.63, 10.6], [9.77, 2.67, 3.37], [8.73, 5.99, 6.46], [3.95, 7.62, 6.54], [4.92, 10.26, 4.99], [9.86, 3.02, 7.07], [1.41, 4.85, 9.66], [4.14, 4.04, 8.15], [7.34, 8.5, 3.19], [1.37, 0.66, 6.08], [10.04, 8.54, 4.69], [0.6, 8.25, 7.91], [10.39, 2.49, 10.54], [3.98, 8.68, 9.41], [7.36, 9.09, 6.79], [10.07, 10.51, 1.35], [1.52, 4.5, 5.71], [2.14, 9.9, 3.5], [7.87, 5.13, 1.25], [7.48, 3.04, 8.9], [10.0, 6.97, 10.53], [9.56, 10.58, 8.95], [3.51, 6.79, 3.56], [7.73, 1.0, 5.38], [1.68, 8.45, 0.72], [0.69, 5.74, 2.51], [3.57, 2.01, 3.8], [6.47, 2.42, 2.55], [4.31, 4.38, 1.03], [6.45, 6.47, 9.26]], "O": [[8.11, 7.87, 5.03], [6.0, 4.49, 9.08], [4.53, 6.11, 5.27], [8.26, 3.78, 2.71], [8.81, 10.28, 6.07], [1.88, 5.99, 4.45], [2.05, 7.49, 6.88], [0.41, 10.35, 7.61], [10.5, 8.55, 0.77], [0.95, 2.52, 6.54], [8.12, 6.28, 10.34], [10.2, 1.66, 1.72], [4.53, 6.87, 8.38], [0.36, 4.04, 3.5], [5.23, 7.68, 2.87], [9.88, 5.59, 1.26], [3.88, 10.79, 3.29], [7.58, 10.0, 8.6], [3.05, 5.49, 2.11], [6.51, 9.26, 1.38], [10.12, 7.6, 6.52], [6.74, 10.14, 4.25], [4.02, 2.63, 1.98], [7.47, 7.17, 7.67], [1.18, 6.49, 0.41], [9.74, 1.88, 5.26], [6.42, 1.09, 1.12], [5.95, 8.32, 10.06], [1.96, 8.64, 9.57], [3.98, 9.49, 7.59], [6.24, 3.83, 1.03], [3.39, 0.58, 6.06], [3.41, 4.51, 10.1], [2.37, 4.8, 7.59], [3.64, 2.2, 8.33], [9.17, 9.52, 2.99], [5.52, 6.17, 0.47], [9.85, 8.59, 9.18], [7.62, 6.79, 2.24], [6.13, 0.13, 6.58], [0.18, 3.52, 8.83], [10.51, 7.05, 3.57], [7.36, 5.23, 5.3], [1.69, 1.05, 4.07], [1.26, 10.23, 1.72], [5.25, 3.85, 6.53], [8.58, 3.4, 10.6], [3.42, 8.68, 4.75], [3.77, 8.37, 0.61], [4.59, 10.55, 9.82], [10.87, 0.46, 10.37], [10.33, 4.74, 6.03], [7.81, 2.4, 6.84], [9.28, 1.76, 8.72], [5.45, 4.19, 3.5], [8.59, 10.56, 0.0], [0.76, 9.75, 4.99], [8.58, 4.57, 7.9], [5.66, 8.53, 5.93], [0.22, 6.37, 8.93], [6.28, 1.45, 9.12], [2.96, 3.46, 4.92], [2.06, 7.94, 2.66], [0.9, 3.75, 0.37], [5.52, 1.61, 4.34], [8.03, 1.46, 3.46]]}}, "density": {"method": "The volume that VASP's r²SCAN+rVV10 gave after the learned potential's quench.", "known_error": "It was 4% from the measured density (root mean square) in 45 oxide glasses and dense films.", "g_per_cm3": 8.71}, "thermal_conductivity": {"method": "Calculated by the harmonic theory of Allen and Feldman, in r²SCAN+rVV10 without spin, by our plane-wave PAW DFT code. That relaxed the cell's atoms again at its volume, to 0.003 eV/Å, and found its force constants by perturbation theory, at 500 eV and Γ. They were interpolated to 4×4×4 wavevectors, with the long-ranged forces of the Born charges. A mode's diffusivity sums its couplings to the others by the heat flux, and we gave that sum's delta function a Gaussian's standard deviation of 1.1 meV, which is four spacings of the lower half of the modes. The modes have Bose–Einstein statistics, and the structure is frozen at every temperature. Anharmonicity, the long free paths of sound waves, any electrons' heat and a film's interfaces are left out.", "known_error": "It usually reads low, and it failed its check on films. For about 55 bulk oxide glasses at room temperature, it gave a median 0.8 of the measured value, and 0.65 to 1.1 for eight in ten. About a quarter of those were measured as diffusivities, which we multiplied by our own heat capacities. For 19 oxide and nitride films the median was 0.8 too, but that range was 0.5 to 1.6, and it predicted the changes between one laboratory's films no better than assuming none. In–Zn and In–Ga–Zn oxides read 0.45 to 0.75, and no oxide of Hf or Zr could be checked. Other temperatures are nearly unchecked, and the cold values can be much lower still, as Si₃N₄'s was at 100 K.", "at_300_k_w_per_m_k": 0.781, "along_x_y_and_z_at_300_k_w_per_m_k": [0.787, 0.774, 0.781], "by_temperature_w_per_m_k": {"100 K": 0.395, "150 K": 0.536, "200 K": 0.643, "250 K": 0.723, "300 K": 0.781, "400 K": 0.854, "500 K": 0.895, "600 K": 0.92}}, "dielectric_response": {"method": "Perturbation theory in r²SCAN+rVV10 by our DFT code, on a shifted 2×2×2 mesh, with the ions' part from the harmonic modes at Γ. One soft mode can dominate that part in a cell.", "known_error": "These weren't themselves checked against measurements. In 356 oxide cells both constants were a median 2% above those of a method in VASP, whose static constant erred by about 25% against measured oxides. That one was 1.6 to 1.8 times too high for five of nine films with much La or Zr, and only 0.4 to 0.6 of the four highest measured constants, those of Nb₂O₅, SrTa₂O₆, LaLuO₃ and a bismuth borate.", "electronic_dielectric_constant": 4.13, "static_dielectric_constant": 19.2, "mean_born_charges_e": {"Ge": 3.74, "Hf": 4.96, "O": -2.44}}, "run_times": ["r²SCAN+rVV10 relaxation, perturbation theory with a field and Allen–Feldman sums in our DFT code (99 atoms): 941 s on 16 vCPUs (AMD EPYC)."]}